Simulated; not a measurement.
{"material": "amorphous SiO₂/largely crystalline HfO₂ with an oxide layer of Tl", "family": "dipole layers between amorphous silica and largely crystalline hafnia", "design": {"dopant": "Tl", "codopant": null, "share": 50}, "added_cations_1e14_per_cm2": {"Tl": 7.26}, "method": "Learned potentials made this structure. NEP89 quenched the two films, and PET-MAD relaxed them, and then, with every mass set to 25 u, melted the middle of the stack at 5000 K, held it at 3200 K for 4.5 ps, cooled it to 1400 K in 9 ps and then to 100 K, and relaxed it. r²SCAN at 500 eV (PAW, Γ point, dipole correction) then relaxed it for up to 12 steps, towards 0.12 eV/Å. Atoms tagged 0 stayed where the potentials put them, and those tagged 2 moved as one body. The undoped stacks' and crystalline oxides' values were calculated beforehand in the DFT code, with the same PAW files. A threshold shift is the vacuum step of a blank, which is the same stack with a layer of HfO₂, less this stack's.", "check_against_measurements": "This method missed its check: for six elements, differences between mean shifts were 0.32 V off, where 0.25 was allowed and predicting no change gives 0.44. That supports a large change's direction, and not its size. The other quantities are unchecked. No measured shift was compared for Tl.", "limits": "There is no silicon channel, gate metal or fixed charge, and the layer was put at the interface by hand. The potentials have no explicit long-range electrostatics. PET-MAD's energies favour large dipoles more than r²SCAN's do, so it probably exaggerates differences between layers. The slab's free faces can set its gap. The melt's height is fixed by an assumed volume for each oxide, which the added thickness mostly repeats.", "note": "This is one small glass. Its step scatters from glass to glass by 0.6 to 1.2 V, depending on the layer, so only the mean of many is a prediction. A state's shares are as the DFT code divides it among the atoms, and another division would give other shares.", "zero_of_the_shifts": "The blank only adds HfO₂ to HfO₂, which should shift nothing, yet its vacuum step lies 0.26 ± 0.05 V from that of the stack with no layer, for an unknown cause. So the zero of these shifts is unsure by about that much, and those from the blank were mostly more negative than the measured ones.", "threshold_shift_of_all_cells_V": {"mean": -1.111, "standard_error": 0.082, "cells": 122, "mean_from_the_stack_with_no_layer": -0.859}, "r2SCAN": {"vacuum_step_hafnia_less_silica_eV": -1.129, "slab_gap_eV": 2.759, "highest_filled_state_shares": {"O": 0.6, "Si": 0.02, "Hf": 0.01, "Tl": 0.37}, "lowest_empty_state_shares": {"O": 0.27, "Si": 0.0, "Hf": 0.08, "Tl": 0.65}, "threshold_shift_V": -0.253, "largest_force_left_eV_per_angstrom": 0.104, "dopants": {"Tl": {"effective_coordination_number": 2.6, "oxygen_bond_angstrom": 2.52, "share_of_its_oxygens_on_Si": 0.5, "share_of_its_oxygens_on_Hf": 0.5}}, "Si_O_Si_bridges": 47, "oxygens_on_one_Si": 3, "O_O_bonds": 0}, "structure_from_the_learned_potentials": {"cell_angstrom": [10.5, 10.5, 29.0], "elements": "O O O O O O O O Si O Si O O O Si O Si O O Si O Si O O Si Si Si O O O Si O O O Si O Si O O O Si O O O O O O O O Si Si Si Si O Si O O O O Si O O Si O Si O Si O O O Si Si Hf O O Hf Hf O O O O Hf O O O O O Hf O Hf O O O O Hf O O Hf O Hf O Hf O O O O O O Hf O O O O Hf Hf Hf O Hf O O Hf O O O Hf O Hf O O O Hf Hf O O Hf O Hf O O O Hf O Hf O Tl Tl Tl Tl O Tl O Tl Tl Tl O O", "tags": "001010101101101100101000000111100101010101101000101000101111001110101011212122221212212111121121211212122211222212112122112122122122112111121211111111111111", "positions_angstrom": [[5.346, 7.885, 5.468], [6.791, 5.822, 5.869], [7.135, 10.428, 10.512], [0.037, 2.566, 6.684], [6.045, 6.316, 12.107], [3.437, 4.273, 8.103], [8.4, 5.53, 12.007], [1.665, 0.792, 5.716], [3.463, 9.18, 11.046], [6.905, 2.349, 9.811], [1.586, 2.216, 6.478], [7.288, 5.028, 9.862], [0.248, 9.38, 10.007], [2.336, 8.826, 7.214], [7.711, 1.017, 9.433], [2.183, 2.883, 10.352], [7.77, 0.373, 6.317], [4.191, 5.452, 5.845], [5.34, 4.252, 10.929], [1.474, 7.513, 7.691], [5.243, 1.864, 11.823], [8.383, 5.905, 6.138], [7.542, 0.557, 7.912], [5.347, 9.317, 7.665], [9.937, 8.491, 5.928], [5.214, 8.133, 8.779], [2.143, 9.734, 5.853], [0.426, 4.691, 12.328], [4.653, 8.645, 12.021], [3.87, 8.624, 9.578], [10.16, 0.17, 10.776], [5.153, 6.782, 7.864], [8.458, 3.424, 8.004], [2.554, 2.328, 12.888], [2.932, 2.97, 8.918], [3.17, 0.283, 11.094], [5.375, 6.476, 6.267], [7.139, 8.723, 12.463], [8.534, 5.994, 7.763], [2.118, 8.403, 11.531], [9.028, 3.075, 6.506], [5.684, 2.389, 14.515], [9.845, 4.882, 9.838], [8.937, 9.77, 6.018], [10.383, 7.046, 11.302], [9.098, 7.178, 5.392], [3.725, 9.862, 5.412], [1.899, 6.135, 6.911], [9.304, 1.1, 9.767], [8.52, 4.809, 8.874], [6.04, 7.853, 11.622], [2.922, 4.879, 6.672], [5.168, 9.394, 6.036], [10.449, 7.977, 7.383], [7.653, 10.198, 12.037], [0.84, 8.941, 5.149], [6.267, 7.906, 9.995], [0.764, 1.082, 11.479], [9.266, 10.154, 12.026], [2.292, 1.627, 11.48], [6.382, 10.398, 5.603], [2.355, 1.893, 7.865], [0.904, 7.986, 10.533], [4.376, 2.31, 9.328], [6.274, 2.251, 13.035], [8.192, 1.866, 5.809], [5.451, 2.72, 10.434], [2.261, 3.598, 5.88], [1.55, 7.208, 9.264], [8.988, 4.465, 5.654], [9.883, 5.478, 11.388], [6.877, 4.946, 11.491], [3.954, 2.41, 23.426], [5.871, 7.662, 16.332], [2.666, 4.163, 23.796], [5.508, 7.647, 18.287], [1.289, 4.162, 22.326], [0.167, 9.412, 22.029], [7.947, 5.905, 21.835], [7.941, 9.407, 21.835], [9.568, 2.227, 18.093], [3.951, 9.41, 23.426], [6.808, 5.726, 18.179], [5.42, 5.911, 22.028], [5.105, 7.66, 23.847], [9.341, 7.706, 20.078], [2.693, 9.41, 21.843], [5.496, 4.135, 18.638], [1.46, 5.96, 18.195], [0.32, 4.021, 18.247], [6.81, 4.124, 20.199], [7.911, 7.659, 23.787], [6.786, 0.688, 20.185], [4.345, 2.408, 18.173], [1.288, 7.663, 22.328], [6.864, 9.596, 18.149], [2.66, 0.66, 23.797], [2.975, 9.375, 19.702], [1.552, 7.646, 20.202], [3.957, 5.91, 23.424], [9.315, 0.65, 20.034], [6.54, 4.162, 22.321], [4.31, 5.784, 18.073], [10.352, 7.663, 23.851], [5.107, 4.161, 23.848], [2.663, 7.663, 23.799], [1.555, 9.405, 18.246], [1.555, 4.131, 20.096], [9.2, 9.41, 23.418], [2.697, 5.914, 21.842], [0.169, 2.412, 22.03], [5.416, 9.412, 22.031], [4.071, 4.16, 20.04], [9.202, 2.411, 23.419], [5.48, 0.675, 18.63], [0.276, 0.617, 18.631], [5.103, 0.662, 23.85], [2.906, 2.426, 19.723], [7.91, 0.663, 23.783], [10.35, 0.661, 23.847], [0.25, 7.717, 18.638], [4.048, 0.665, 20.037], [7.913, 4.164, 23.796], [6.796, 7.675, 20.011], [6.533, 0.662, 22.318], [7.943, 2.419, 21.835], [8.165, 9.421, 19.702], [0.172, 5.913, 22.035], [10.354, 4.16, 23.849], [1.54, 0.67, 20.197], [1.286, 0.662, 22.326], [9.201, 5.909, 23.421], [1.556, 2.322, 18.186], [9.396, 6.331, 17.97], [6.536, 7.662, 22.317], [0.034, 4.297, 16.309], [2.896, 5.884, 19.667], [4.376, 9.488, 18.161], [9.584, 9.427, 18.144], [2.695, 2.408, 21.844], [8.179, 5.971, 19.649], [5.417, 2.412, 22.03], [8.211, 2.424, 19.685], [6.825, 2.418, 18.183], [1.417, 5.866, 15.376], [7.626, 9.075, 15.759], [2.955, 4.921, 12.211], [5.024, 5.984, 14.989], [9.298, 4.215, 19.636], [10.418, 2.773, 13.542], [4.026, 7.613, 19.807], [3.549, 1.356, 14.927], [7.987, 2.022, 15.828], [8.349, 5.5, 15.951], [7.27, 0.904, 13.058], [7.071, 3.606, 12.579]]}, "structure_after_r2SCAN": {"cell_angstrom": [10.5, 10.5, 29.0], "elements": "O O O O O O O O Si O Si O O O Si O Si O O Si O Si O O Si Si Si O O O Si O O O Si O Si O O O Si O O O O O O O O Si Si Si Si O Si O O O O Si O O Si O Si O Si O O O Si Si Hf O O Hf Hf O O O O Hf O O O O O Hf O Hf O O O O Hf O O Hf O Hf O Hf O O O O O O Hf O O O O Hf Hf Hf O Hf O O Hf O O O Hf O Hf O O O Hf Hf O O Hf O Hf O O O Hf O Hf O Tl Tl Tl Tl O Tl O Tl Tl Tl O O", "tags": "001010101101101100101000000111100101010101101000101000101111001110101011212122221212212111121121211212122211222212112122112122122122112111121211111111111111", "positions_angstrom": [[5.346, 7.885, 5.468], [6.791, 5.822, 5.869], [7.135, 10.395, 10.462], [0.037, 2.566, 6.684], [6.023, 6.309, 12.092], [3.437, 4.273, 8.103], [8.375, 5.511, 12.01], [1.665, 0.792, 5.716], [3.448, 9.171, 11.03], [6.913, 2.344, 9.82], [1.586, 2.216, 6.478], [7.282, 5.036, 9.852], [0.25, 9.379, 9.976], [2.336, 8.826, 7.214], [7.717, 1.016, 9.425], [2.196, 2.874, 10.354], [7.77, 0.373, 6.317], [4.191, 5.452, 5.845], [5.328, 4.249, 10.886], [1.474, 7.513, 7.691], [5.199, 1.862, 11.78], [8.383, 5.905, 6.138], [7.542, 0.557, 7.912], [5.347, 9.317, 7.665], [9.937, 8.491, 5.928], [5.214, 8.133, 8.779], [2.143, 9.734, 5.853], [0.4, 4.699, 12.342], [4.637, 8.636, 12.006], [3.86, 8.608, 9.568], [10.166, 0.162, 10.761], [5.153, 6.782, 7.864], [8.458, 3.424, 8.004], [2.552, 2.319, 12.888], [2.932, 2.97, 8.918], [3.166, 0.271, 11.081], [5.375, 6.476, 6.267], [7.124, 8.717, 12.439], [8.534, 5.994, 7.763], [2.102, 8.394, 11.518], [9.028, 3.075, 6.506], [5.64, 2.275, 14.477], [9.836, 4.87, 9.846], [8.937, 9.77, 6.018], [10.347, 7.049, 11.281], [9.098, 7.178, 5.392], [3.725, 9.862, 5.412], [1.899, 6.135, 6.911], [9.304, 1.107, 9.771], [8.52, 4.809, 8.874], [6.019, 7.847, 11.607], [2.922, 4.879, 6.672], [5.168, 9.394, 6.036], [10.449, 7.977, 7.383], [7.654, 10.18, 11.981], [0.84, 8.941, 5.149], [6.267, 7.899, 9.989], [0.773, 1.061, 11.465], [9.264, 10.114, 11.994], [2.292, 1.615, 11.484], [6.382, 10.398, 5.603], [2.355, 1.893, 7.865], [0.883, 7.982, 10.52], [4.38, 2.299, 9.291], [6.226, 2.228, 12.992], [8.192, 1.866, 5.809], [5.444, 2.716, 10.401], [2.261, 3.598, 5.88], [1.539, 7.194, 9.263], [8.988, 4.465, 5.654], [9.864, 5.473, 11.393], [6.85, 4.936, 11.472], [3.81, 2.36, 23.002], [5.662, 7.633, 15.913], [2.521, 4.113, 23.372], [5.359, 7.596, 17.871], [1.145, 4.112, 21.903], [0.023, 9.362, 21.606], [7.802, 5.855, 21.412], [7.797, 9.357, 21.411], [9.437, 2.234, 17.701], [3.807, 9.36, 23.003], [6.669, 5.7, 17.76], [5.276, 5.861, 21.605], [4.961, 7.61, 23.424], [9.183, 7.644, 19.642], [2.549, 9.36, 21.42], [5.365, 4.086, 18.205], [1.398, 5.945, 17.771], [0.158, 4.028, 17.898], [6.657, 4.079, 19.772], [7.767, 7.609, 23.364], [6.64, 0.622, 19.764], [4.201, 2.358, 17.747], [1.144, 7.613, 21.904], [6.723, 9.538, 17.716], [2.516, 0.61, 23.374], [2.824, 9.336, 19.276], [1.404, 7.603, 19.782], [3.813, 5.86, 23.0], [9.174, 0.599, 19.6], [6.396, 4.112, 21.898], [4.168, 5.737, 17.656], [10.208, 7.613, 23.428], [4.963, 4.111, 23.425], [2.519, 7.613, 23.376], [1.407, 9.358, 17.825], [1.411, 4.103, 19.668], [9.056, 9.36, 22.995], [2.553, 5.864, 21.419], [0.025, 2.362, 21.606], [5.272, 9.362, 21.608], [3.937, 4.107, 19.61], [9.057, 2.361, 22.996], [5.337, 0.618, 18.212], [0.138, 0.577, 18.211], [4.959, 0.611, 23.427], [2.77, 2.378, 19.291], [7.766, 0.613, 23.36], [10.206, 0.611, 23.424], [0.098, 7.654, 18.235], [3.908, 0.624, 19.614], [7.768, 4.114, 23.373], [6.652, 7.63, 19.598], [6.389, 0.612, 21.895], [7.799, 2.369, 21.412], [8.011, 9.368, 19.274], [0.028, 5.863, 21.611], [10.21, 4.11, 23.426], [1.398, 0.616, 19.771], [1.142, 0.612, 21.902], [9.057, 5.859, 22.998], [1.412, 2.289, 17.784], [9.362, 6.099, 17.626], [6.391, 7.612, 21.894], [0.097, 4.266, 15.901], [2.789, 5.845, 19.262], [4.224, 9.437, 17.755], [9.44, 9.36, 17.732], [2.551, 2.358, 21.421], [8.031, 5.897, 19.232], [5.273, 2.362, 21.607], [8.068, 2.374, 19.283], [6.688, 2.361, 17.781], [1.798, 5.732, 15.296], [7.662, 8.678, 15.396], [2.882, 5.005, 11.986], [5.141, 5.715, 14.746], [9.152, 4.144, 19.32], [10.458, 2.74, 13.594], [3.886, 7.574, 19.396], [3.499, 1.191, 14.851], [7.902, 1.586, 15.63], [8.479, 5.252, 15.354], [7.256, 0.909, 12.955], [7.0, 3.613, 12.584]]}, "run_times": ["melt and quench of 2 cells with the learned potential PET-MAD, 64 runs (156 atoms): 1,839 to 5,260 s each on 4 vCPUs (AMD EPYC, Intel Xeon).", "r²SCAN relaxation, 122 runs (156 atoms): 89 to 1,435 s each on 16 vCPUs (AMD EPYC, Intel Xeon).", "HSE06 single point, 4 runs (156 atoms): 441 to 870 s each on 16 vCPUs (AMD EPYC, Intel Xeon)."]}